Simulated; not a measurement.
{"series": "Capture at the (-1/-2) level of Ta_Hf in Hf₀.₅Zr₀.₅O₂ in hafnia's polar orthorhombic form, with Hf and Zr in alternate (001) planes, alone and with a neighbouring defect", "what_changes": "the neighbour", "about": "These values are gathered from the members' own records, and the series may have further members that aren't given here. A pair of members is compared in the methods that have both. The methods disagree on it if two put it in opposite orders, each by more than any stated margin, and it's otherwise too close to tell if one is within that margin. Signs are counted likewise. A percentage is null where the mean size is within the margin. Agreement between methods doesn't show that they're right.", "quantities": [{"quantity": "the level above the valence band, in eV", "methods_and_checks": ["DFT, in supercells of 120 to 224 sites, with the screened hybrid HSE06, r²SCAN with 1/ε∞ of exact exchange (DD-r²SCAN), the middle-range hybrid HISS and plain r²SCAN. Each has its own band edges and its own curves, along the line between the two charges' minima. A small v is a vacancy. HSE06's levels passed their lab check, missing 55 measured ones, mostly in Si, Ge and GaN, by 0.13 eV on average (10% of the gap), while HISS's and r²SCAN's failed it. HSE06's differences within a host missed by 0.14 eV, nearly their own mean size, its only three in oxides were about 0.4 eV too shallow, and no gate oxide or silicon nitride was checked."], "members": [{"member": "Ta_Hf", "note": "-2 is never the stable charge. Its own record has further notes.", "HSE06": 5.24, "DD-r²SCAN": 5.75, "HISS": 6.14, "r²SCAN": 4.44}, {"member": "Ta_Hf–v_Zr", "note": "-2 is never the stable charge. Its own record has further notes.", "HSE06": 2.07, "DD-r²SCAN": 2.17, "HISS": 2.56, "r²SCAN": 1.07}, {"member": "C_O–Ta_Hf", "note": "It lies on site 3 of O's 4 kinds (2 Hf and 2 Zr at a mean 2.19 Å in the crystal). -2 is never the stable charge. Its own record has further notes. It's outside the gap in r²SCAN.", "HSE06": 5.27, "DD-r²SCAN": 5.62, "HISS": 5.92, "r²SCAN": 4.47}, {"member": "N_O–Ta_Hf", "note": "It lies on site 3 of O's 4 kinds (2 Hf and 2 Zr at a mean 2.19 Å in the crystal). Its own record has further notes.", "HSE06": 5.16, "DD-r²SCAN": 5.63, "HISS": 6.02, "r²SCAN": 4.34}, {"member": "Ta_Hf–O_i", "note": "Its own record has further notes.", "HSE06": 4.92, "DD-r²SCAN": 5.24, "HISS": 5.45, "r²SCAN": 4.19}, {"member": "F_O–Ta_Hf", "note": "It lies on site 3 of O's 4 kinds (2 Hf and 2 Zr at a mean 2.19 Å in the crystal). -1 is never the stable charge.", "HSE06": 4.83, "DD-r²SCAN": 5.29, "HISS": 5.61, "r²SCAN": 4.02}, {"member": "Mg_Hf–Ta_Hf", "HSE06": 4.99, "DD-r²SCAN": 5.33, "HISS": 5.52, "r²SCAN": 4.26}, {"member": "Al_Zr–Ta_Hf", "note": "Its own record has further notes.", "HSE06": 5.12, "DD-r²SCAN": 5.58, "HISS": 5.95, "r²SCAN": 4.29}, {"member": "Si_Hf–Ta_Hf", "HSE06": 5.13, "DD-r²SCAN": 5.48, "HISS": 5.7, "r²SCAN": 4.36}, {"member": "Sc_Hf–Ta_Hf", "note": "-2 is never the stable charge. Its own record has further notes.", "HSE06": 5.22, "DD-r²SCAN": 5.56, "HISS": 5.91, "r²SCAN": 4.35}, {"member": "Sr_Hf–Ta_Hf", "HSE06": 5.03, "DD-r²SCAN": 5.37, "HISS": 5.57, "r²SCAN": 4.28}, {"member": "Ta_Hf–Y_Hf", "note": "-2 is never the stable charge. Its own record has further notes.", "HSE06": 5.26, "DD-r²SCAN": 5.59, "HISS": 5.94, "r²SCAN": 4.38}, {"member": "La_Hf–Ta_Hf", "note": "Its own record has further notes.", "HSE06": 5.14, "DD-r²SCAN": 5.62, "HISS": 6.03, "r²SCAN": 4.25}, {"member": "La_Zr–Ta_Hf", "note": "-2 is never the stable charge. Its own record has further notes.", "HSE06": 5.17, "DD-r²SCAN": 5.64, "HISS": 6.03, "r²SCAN": 4.33}], "agreement": {"margin": 0.03, "all methods": {"on_each_member's_sign": {"agree": 14, "disagree": 0}, "on_each_pair's_order": {"agree": 55, "disagree": 16, "too_close_to_tell": 20}}, "DD-r²SCAN against HSE06": {"on_each_member's_sign": {"agree": 14, "disagree": 0}, "on_each_pair's_order": {"agree": 67, "disagree": 6, "too_close_to_tell": 18}, "mean_difference": 0.38, "mean_absolute_difference_as_percent_of_the_mean_size": 7.8, "mean_absolute_difference_in_changes_between_members_as_percent_of_their_mean_size": 19.8}, "HISS against HSE06": {"on_each_member's_sign": {"agree": 14, "disagree": 0}, "on_each_pair's_order": {"agree": 63, "disagree": 13, "too_close_to_tell": 15}, "mean_difference": 0.7, "mean_absolute_difference_as_percent_of_the_mean_size": 14.3, "mean_absolute_difference_in_changes_between_members_as_percent_of_their_mean_size": 31.4}, "r²SCAN against HSE06": {"on_each_member's_sign": {"agree": 14, "disagree": 0}, "on_each_pair's_order": {"agree": 69, "disagree": 0, "too_close_to_tell": 22}, "mean_difference": -0.823, "mean_absolute_difference_as_percent_of_the_mean_size": 16.8, "mean_absolute_difference_in_changes_between_members_as_percent_of_their_mean_size": 14.4}}}, {"quantity": "the mean of the two charges' relaxation energies, in eV", "methods_and_checks": ["DFT, in supercells of 120 to 224 sites, with the screened hybrid HSE06, r²SCAN with 1/ε∞ of exact exchange (DD-r²SCAN), the middle-range hybrid HISS and plain r²SCAN. Each has its own band edges and its own curves, along the line between the two charges' minima. A small v is a vacancy. These missed their lab check: 20 in HSE06, mostly in GaN, were too large by 0.17 eV on average (53% of their mean), as an offset and not a factor, though changes within a host were good to 28%."], "members": [{"member": "Ta_Hf", "note": "-2 is never the stable charge. Its own record has further notes. HSE06's, DD-r²SCAN's, HISS's and r²SCAN's rest on an extended curve."}, {"member": "Ta_Hf–v_Zr", "note": "-2 is never the stable charge. Its own record has further notes. HSE06's and r²SCAN's rest on an extended curve.", "HSE06": 3.61, "DD-r²SCAN": 3.6, "HISS": 4.01, "r²SCAN": 2.97}, {"member": "C_O–Ta_Hf", "note": "It lies on site 3 of O's 4 kinds (2 Hf and 2 Zr at a mean 2.19 Å in the crystal). -2 is never the stable charge. Its own record has further notes. HSE06's and r²SCAN's rest on an extended curve.", "HSE06": 1.02, "DD-r²SCAN": 1.05, "HISS": 1.07, "r²SCAN": 0.92}, {"member": "N_O–Ta_Hf", "note": "It lies on site 3 of O's 4 kinds (2 Hf and 2 Zr at a mean 2.19 Å in the crystal). Its own record has further notes. r²SCAN's rests on an extended curve.", "HSE06": 1.16, "DD-r²SCAN": 1.23, "HISS": 1.34, "r²SCAN": 0.94}, {"member": "Ta_Hf–O_i", "note": "Its own record has further notes. r²SCAN's rests on an extended curve.", "HSE06": 0.93, "DD-r²SCAN": 0.98, "HISS": 1.03, "r²SCAN": 0.8}, {"member": "F_O–Ta_Hf", "note": "It lies on site 3 of O's 4 kinds (2 Hf and 2 Zr at a mean 2.19 Å in the crystal). -1 is never the stable charge. r²SCAN's rests on an extended curve.", "HSE06": 1.05, "DD-r²SCAN": 1.09, "HISS": 1.18, "r²SCAN": 0.94}, {"member": "Mg_Hf–Ta_Hf", "note": "r²SCAN's rests on an extended curve.", "HSE06": 0.87, "DD-r²SCAN": 0.93, "HISS": 1.0, "r²SCAN": 0.72}, {"member": "Al_Zr–Ta_Hf", "note": "Its own record has further notes. r²SCAN's rests on an extended curve.", "HSE06": 1.17, "DD-r²SCAN": 1.25, "HISS": 1.37, "r²SCAN": 0.97}, {"member": "Si_Hf–Ta_Hf", "note": "r²SCAN's rests on an extended curve.", "HSE06": 0.78, "DD-r²SCAN": 0.85, "HISS": 0.95, "r²SCAN": 0.62}, {"member": "Sc_Hf–Ta_Hf", "note": "-2 is never the stable charge. Its own record has further notes. r²SCAN's rests on an extended curve.", "HSE06": 0.79, "DD-r²SCAN": 0.85, "HISS": 0.92, "r²SCAN": 0.64}, {"member": "Sr_Hf–Ta_Hf", "note": "r²SCAN's rests on an extended curve.", "HSE06": 0.89, "DD-r²SCAN": 0.95, "HISS": 1.02, "r²SCAN": 0.75}, {"member": "Ta_Hf–Y_Hf", "note": "-2 is never the stable charge. Its own record has further notes. r²SCAN's rests on an extended curve.", "HSE06": 0.76, "DD-r²SCAN": 0.83, "HISS": 0.91, "r²SCAN": 0.61}, {"member": "La_Hf–Ta_Hf", "note": "Its own record has further notes. r²SCAN's rests on an extended curve.", "HSE06": 1.24, "DD-r²SCAN": 1.32, "HISS": 1.41, "r²SCAN": 1.07}, {"member": "La_Zr–Ta_Hf", "note": "-2 is never the stable charge. Its own record has further notes. r²SCAN's rests on an extended curve.", "HSE06": 1.25, "DD-r²SCAN": 1.32, "r²SCAN": 1.09}]}, {"quantity": "the classical barrier to capturing an electron, in eV, where the level is in the gap and the curves give one under 2.5", "methods_and_checks": ["DFT, in supercells of 120 to 224 sites, with the screened hybrid HSE06, r²SCAN with 1/ε∞ of exact exchange (DD-r²SCAN), the middle-range hybrid HISS and plain r²SCAN. Each has its own band edges and its own curves, along the line between the two charges' minima. A small v is a vacancy. These missed their lab check: half of 16 in HSE06 were 0.12 to 2.3 eV where the measured activation energy is under 0.09, so a high one doesn't show that the real capture is slow."], "members": [{"member": "Ta_Hf", "note": "-2 is never the stable charge. Its own record has further notes. HSE06's is 0.3 to 0.5, by where the extension begins. r²SCAN's rests on an extended curve."}, {"member": "Ta_Hf–v_Zr", "note": "-2 is never the stable charge. Its own record has further notes. HSE06's, DD-r²SCAN's, HISS's and r²SCAN's rest on an extended curve.", "HSE06": 0.08, "DD-r²SCAN": 0.02, "r²SCAN": 0.05}, {"member": "C_O–Ta_Hf", "note": "It lies on site 3 of O's 4 kinds (2 Hf and 2 Zr at a mean 2.19 Å in the crystal). -2 is never the stable charge. Its own record has further notes. HSE06's rests on an extended curve.", "HSE06": 0.09, "DD-r²SCAN": 0.01, "HISS": 0.05}, {"member": "N_O–Ta_Hf", "note": "It lies on site 3 of O's 4 kinds (2 Hf and 2 Zr at a mean 2.19 Å in the crystal). Its own record has further notes.", "DD-r²SCAN": 0.09}, {"member": "Ta_Hf–O_i", "note": "Its own record has further notes. DD-r²SCAN's rests on an extended curve.", "HSE06": 0.02, "DD-r²SCAN": 0.0, "HISS": 0.0, "r²SCAN": 0.09}, {"member": "F_O–Ta_Hf", "note": "It lies on site 3 of O's 4 kinds (2 Hf and 2 Zr at a mean 2.19 Å in the crystal). -1 is never the stable charge.", "HSE06": 0.02, "DD-r²SCAN": 0.0, "HISS": 0.03, "r²SCAN": 0.08}, {"member": "Mg_Hf–Ta_Hf", "note": "DD-r²SCAN's rests on an extended curve.", "HSE06": 0.02, "DD-r²SCAN": 0.0, "HISS": 0.0, "r²SCAN": 0.09}, {"member": "Al_Zr–Ta_Hf", "note": "Its own record has further notes.", "DD-r²SCAN": 0.08}, {"member": "Si_Hf–Ta_Hf", "note": "DD-r²SCAN's rests on an extended curve.", "HSE06": 0.02, "DD-r²SCAN": 0.0, "HISS": 0.0}, {"member": "Sc_Hf–Ta_Hf", "note": "-2 is never the stable charge. Its own record has further notes.", "HSE06": 0.04, "DD-r²SCAN": 0.0, "HISS": 0.03}, {"member": "Sr_Hf–Ta_Hf", "note": "DD-r²SCAN's and r²SCAN's rest on an extended curve.", "HSE06": 0.02, "DD-r²SCAN": 0.0, "HISS": 0.0}, {"member": "Ta_Hf–Y_Hf", "note": "-2 is never the stable charge. Its own record has further notes.", "HSE06": 0.05, "DD-r²SCAN": 0.0, "HISS": 0.03}, {"member": "La_Hf–Ta_Hf", "note": "Its own record has further notes."}, {"member": "La_Zr–Ta_Hf", "note": "-2 is never the stable charge. Its own record has further notes. DD-r²SCAN's rests on an extended curve."}]}]}